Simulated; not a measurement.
{"formula": "RbTlSiS3", "space_group": "C2/m", "property": "electric field gradients and quadrupole couplings", "method": {"name": "r²SCAN+rVV10", "program": "dft", "known_error": "In our tests on 74 crystals, 83 quadrupole couplings of various elements lay typically 10% from the measured ones, and within 25% four times in five, though small ones can be far off."}, "notes": ["The gradients are for atoms at rest. Vzz is the tensor's principal value of largest size. A coupling is the size of eQVzz/h, for the isotope's tabulated quadrupole moment Q (Stone, IAEA, INDC(NDS)-0833, 2021). A site's number counts its element's sites in the structure's order.", "Spin–orbit coupling is left out, which can move the gradients at and beside Tl. In our tests it moved some heavy elements' by next to nothing, and Bi's in Bi₂Se₃ by over half.", "We haven't compared a gradient at Tl with measurement, so the known error doesn't cover it.", "The remaining notes are on the crystal's structure and ground state.", "The gap in r²SCAN+rVV10 is typically 20 to 30% too narrow, by our tests."], "caution": "Some of these results are doubtful; see the notes after them.", "values": {"sites": {"Rb": {"Vzz_1e21_V_per_m2": 2.66, "asymmetry": 0.0, "Vzz_axis": "at 50° to its shortest bond (to S)", "isotope": "87Rb", "quadrupole_coupling_size_MHz": 8.59, "highest_NQR_line_MHz": 4.3}, "Tl": {"Vzz_1e21_V_per_m2": -12.5, "asymmetry": 0.2}, "Si": {"Vzz_1e21_V_per_m2": 2.69, "asymmetry": 0.97}, "S1": {"Vzz_1e21_V_per_m2": -11.1, "asymmetry": 0.7, "isotope": "33S", "quadrupole_coupling_size_MHz": 18.6, "highest_NQR_line_MHz": 10.0}, "S2": {"Vzz_1e21_V_per_m2": 9.53, "asymmetry": 0.19, "isotope": "33S", "quadrupole_coupling_size_MHz": 16.0, "highest_NQR_line_MHz": 8.04}, "S3": {"Vzz_1e21_V_per_m2": 10.5, "asymmetry": 0.27, "isotope": "33S", "quadrupole_coupling_size_MHz": 17.7, "highest_NQR_line_MHz": 8.96}}}, "structure": {"cell": {"a": 12.859, "b": 6.722, "c": 9.374, "beta": 124.88}, "sites": [["Rb", "4i", 0.2045, 0, 0.8216], ["Tl", "4i", 0.3998, 0, 0.6099], ["Si", "4i", 0.1134, 0, 0.1813], ["S", "4g", 0, 0.24, 0], ["S", "4i", 0.1102, 0, 0.4008], ["S", "4i", 0.2957, 0, 0.237]], "relaxed_in": "r²SCAN+rVV10", "starting_structure": "a calculated one from the Open Quantum Materials Database"}, "ground_state": {"method": "r²SCAN+rVV10", "program": "dft", "energy_above_hull_meV_per_atom": 0, "magnetic_order": "none"}, "notes_on_the_results": {"notes": ["Where the asymmetry is near 1, Vzz's sign and axis say little.", "The remaining notes are on the crystal's structure and ground state.", "The crystal's relaxation began in space group P-1 with 12 atoms in the primitive cell, and ended within 0.03 Å of the higher symmetry of space group C2/m."]}, "run_times": {"this_property": ["r²SCAN+rVV10 single point with electric field gradients (12 atoms, 120 k-points): 14 s on 16 vCPUs (Intel Xeon)."]}}